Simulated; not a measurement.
{"material": "amorphous SiO₂/largely crystalline HfO₂ with an oxide layer of 50% Ce and 50% Mg", "family": "dipole layers between amorphous silica and largely crystalline hafnia", "design": {"dopant": "Ce", "codopant": "Mg", "share": 50}, "added_cations_1e14_per_cm2": {"Ce": 3.63, "Mg": 3.63}, "method": "Learned potentials made this structure. NEP89 quenched the two films, and PET-MAD relaxed them, and then, with every mass set to 25 u, melted the middle of the stack at 5000 K, held it at 3200 K for 4.5 ps, cooled it to 1400 K in 9 ps and then to 100 K, and relaxed it. r²SCAN at 500 eV (PAW, Γ point, dipole correction) then relaxed it for up to 12 steps, towards 0.12 eV/Å. Atoms tagged 0 stayed where the potentials put them, and those tagged 2 moved as one body. The undoped stacks' and crystalline oxides' values were calculated beforehand in the DFT code, with the same PAW files. A threshold shift is the vacuum step of a blank, which is the same stack with a layer of HfO₂, less this stack's.", "check_against_measurements": "This method missed its check: for six elements, differences between mean shifts were 0.32 V off, where 0.25 was allowed and predicting no change gives 0.44. That supports a large change's direction, and not its size. The other quantities are unchecked. No measured shift was compared for Ce.", "limits": "There is no silicon channel, gate metal or fixed charge, and the layer was put at the interface by hand. The potentials have no explicit long-range electrostatics. PET-MAD's energies favour large dipoles more than r²SCAN's do, so it probably exaggerates differences between layers. The slab's free faces can set its gap. The melt's height is fixed by an assumed volume for each oxide, which the added thickness mostly repeats.", "note": "This is one small glass. Its step scatters from glass to glass by 0.6 to 1.2 V, depending on the layer, so only the mean of many is a prediction. A state's shares are as the DFT code divides it among the atoms, and another division would give other shares.", "zero_of_the_shifts": "The blank only adds HfO₂ to HfO₂, which should shift nothing, yet its vacuum step lies 0.26 ± 0.05 V from that of the stack with no layer, for an unknown cause. So the zero of these shifts is unsure by about that much, and those from the blank were mostly more negative than the measured ones.", "threshold_shift_of_all_cells_V": {"mean": -0.422, "standard_error": 0.064, "cells": 125, "mean_from_the_stack_with_no_layer": -0.147}, "r2SCAN": {"vacuum_step_hafnia_less_silica_eV": -1.149, "slab_gap_eV": 0.567, "highest_filled_state_shares": {"O": 0.94, "Si": 0.05, "Hf": 0.0, "Mg": 0.01, "Ce": 0.0}, "lowest_empty_state_shares": {"O": 0.03, "Si": 0.0, "Hf": 0.0, "Mg": 0.0, "Ce": 0.97}, "threshold_shift_V": -0.268, "largest_force_left_eV_per_angstrom": 0.119, "dopants": {"Ce": {"effective_coordination_number": 4.97, "oxygen_bond_angstrom": 2.234, "share_of_its_oxygens_on_Si": 0.74, "share_of_its_oxygens_on_Hf": 0.61}, "Mg": {"effective_coordination_number": 3.94, "oxygen_bond_angstrom": 2.006, "share_of_its_oxygens_on_Si": 1.0, "share_of_its_oxygens_on_Hf": 0.07}}, "Si_O_Si_bridges": 34, "oxygens_on_one_Si": 28, "O_O_bonds": 0}, "structure_from_the_learned_potentials": {"cell_angstrom": [10.5, 10.5, 29.0], "elements": "O O O O O O Si O O O O O Si Si O O Si O O Si O O Si Si O O O Si O Si Si O O O O O Si O O O Si O O Si Si Si O Si Si Si Si Si O O Si Si O O O O O Si O O Si O O O O O O O Hf O Hf Hf O Hf Hf Hf O Hf O O O O O O O Hf Hf O Hf Hf O O O O Hf O O O Hf O O O O Hf O O O O O Hf O O O Hf Hf Hf O Hf O O O Hf Hf O O O O O O O O O O Hf Hf O O O Hf O O Mg Ce O O Ce Ce O O Mg O O Mg O Ce O Mg O O O", "tags": "11011101000011110100001111110101011001101010001011111001111110011000000121112121222212212121211121221121211211122111211112222122112212222121112211111111111111111111", "positions_angstrom": [[6.658, 3.677, 11.208], [2.028, 9.587, 13.85], [5.738, 10.232, 6.39], [5.835, 3.16, 15.536], [3.995, 7.843, 17.493], [3.223, 6.974, 14.485], [6.43, 6.566, 7.619], [0.992, 1.454, 13.037], [1.25, 0.537, 7.504], [0.655, 1.933, 5.383], [3.642, 8.702, 6.829], [6.142, 5.999, 9.14], [10.026, 5.491, 13.068], [4.8, 6.304, 10.091], [10.039, 1.364, 9.206], [2.566, 7.669, 11.735], [0.728, 7.141, 8.02], [2.268, 1.886, 9.53], [9.621, 7.134, 5.473], [8.644, 1.46, 8.358], [10.139, 5.967, 7.777], [3.02, 0.403, 5.711], [5.482, 4.737, 15.143], [7.991, 1.344, 12.343], [0.43, 4.114, 12.863], [6.902, 1.627, 13.523], [0.109, 8.966, 11.53], [10.39, 2.626, 13.126], [0.461, 9.756, 5.278], [9.213, 8.991, 12.376], [0.999, 1.764, 8.54], [5.475, 7.167, 11.364], [2.16, 6.698, 7.367], [0.931, 7.365, 9.603], [8.466, 5.436, 12.932], [4.944, 6.432, 6.904], [1.363, 0.512, 5.887], [7.598, 2.504, 9.009], [8.934, 0.08, 12.806], [7.773, 0.113, 8.132], [3.767, 1.206, 9.644], [8.379, 9.39, 5.961], [10.486, 0.296, 18.782], [7.14, 9.61, 7.018], [4.124, 10.233, 6.768], [3.674, 7.267, 7.54], [5.612, 9.85, 12.917], [10.28, 2.947, 6.368], [1.073, 7.623, 11.223], [7.676, 5.409, 17.007], [0.447, 0.772, 17.277], [6.52, 2.499, 10.221], [9.106, 2.464, 12.113], [0.056, 8.493, 7.424], [9.87, 8.713, 5.972], [2.811, 8.54, 14.788], [4.146, 9.245, 15.333], [3.986, 5.227, 10.873], [5.005, 2.248, 9.688], [0.22, 6.499, 12.036], [9.585, 8.519, 13.921], [9.252, 5.818, 6.421], [8.962, 2.128, 6.906], [7.899, 8.583, 11.541], [5.62, 0.615, 13.938], [9.746, 4.379, 5.777], [3.961, 7.389, 9.135], [6.796, 8.162, 7.682], [7.65, 5.815, 6.826], [4.055, 0.388, 8.262], [0.745, 3.134, 7.684], [3.826, 0.255, 10.946], [5.178, 6.779, 22.192], [10.365, 5.745, 14.703], [5.47, 9.362, 16.868], [6.983, 7.745, 19.267], [5.178, 2.895, 23.665], [6.917, 0.58, 19.323], [3.428, 4.191, 23.295], [3.368, 0.764, 19.054], [1.678, 2.895, 23.668], [6.929, 9.442, 23.293], [10.428, 0.412, 21.907], [6.928, 2.941, 21.711], [9.182, 4.294, 19.419], [5.181, 8.147, 23.663], [5.178, 0.087, 23.717], [5.113, 1.294, 20.113], [3.426, 2.94, 21.71], [2.9, 6.323, 16.621], [3.428, 9.441, 23.293], [7.495, 0.242, 17.448], [6.926, 4.191, 23.295], [0.002, 5.891, 19.01], [5.669, 9.404, 19.059], [1.012, 5.545, 17.13], [3.428, 0.413, 21.903], [8.574, 1.75, 20.129], [8.676, 6.777, 22.193], [10.432, 8.192, 21.706], [1.504, 6.987, 20.092], [3.465, 2.836, 18.259], [10.428, 9.439, 23.294], [1.779, 1.747, 20.092], [3.429, 5.664, 21.906], [8.256, 9.458, 19.713], [5.217, 4.271, 20.135], [1.678, 6.777, 22.191], [10.376, 2.366, 17.438], [1.775, 3.239, 15.575], [8.915, 6.996, 20.017], [8.679, 8.146, 23.664], [8.678, 0.088, 23.722], [10.427, 2.614, 19.561], [1.712, 8.064, 15.989], [6.832, 2.496, 18.337], [10.429, 2.939, 21.713], [0.011, 4.057, 15.922], [10.184, 9.024, 19.745], [3.308, 4.083, 19.726], [2.058, 0.831, 17.22], [5.179, 1.528, 22.192], [3.429, 8.19, 21.708], [1.678, 5.337, 23.718], [5.178, 5.337, 23.72], [7.071, 3.851, 19.711], [1.678, 1.527, 22.195], [8.68, 2.896, 23.668], [2.558, 9.506, 19.409], [6.614, 5.7, 15.831], [8.674, 5.337, 23.721], [6.927, 5.663, 21.905], [3.248, 5.766, 18.613], [6.932, 8.192, 21.707], [1.678, 8.145, 23.662], [6.931, 0.415, 21.905], [1.679, 0.086, 23.72], [3.436, 7.712, 19.469], [10.427, 4.191, 23.297], [0.052, 7.984, 18.162], [5.242, 7.041, 20.118], [4.594, 0.654, 17.417], [8.68, 1.528, 22.196], [10.426, 5.663, 21.907], [7.051, 1.042, 11.02], [0.251, 10.434, 14.117], [3.545, 2.311, 16.098], [9.058, 6.247, 17.177], [4.171, 1.333, 13.962], [7.59, 1.892, 16.195], [5.893, 9.231, 11.004], [6.97, 8.03, 17.312], [5.278, 5.151, 13.616], [3.736, 6.28, 12.626], [8.406, 3.985, 16.572], [6.969, 5.521, 18.474], [2.778, 0.522, 12.693], [10.274, 10.447, 16.056], [10.05, 7.819, 15.978], [6.249, 0.165, 15.359], [6.72, 5.193, 12.288], [1.178, 4.285, 19.6], [4.057, 4.825, 15.97], [9.713, 2.606, 14.65]]}, "structure_after_r2SCAN": {"cell_angstrom": [10.5, 10.5, 29.0], "elements": "O O O O O O Si O O O O O Si Si O O Si O O Si O O Si Si O O O Si O Si Si O O O O O Si O O O Si O O Si Si Si O Si Si Si Si Si O O Si Si O O O O O Si O O Si O O O O O O O Hf O Hf Hf O Hf Hf Hf O Hf O O O O O O O Hf Hf O Hf Hf O O O O Hf O O O Hf O O O O Hf O O O O O Hf O O O Hf Hf Hf O Hf O O O Hf Hf O O O O O O O O O O Hf Hf O O O Hf O O Mg Ce O O Ce Ce O O Mg O O Mg O Ce O Mg O O O", "tags": "11011101000011110100001111110101011001101010001011111001111110011000000121112121222212212121211121221121211211122111211112222122112212222121112211111111111111111111", "positions_angstrom": [[6.655, 3.703, 11.194], [2.056, 9.795, 13.754], [5.738, 10.232, 6.39], [5.839, 3.414, 15.46], [3.979, 8.14, 17.445], [3.231, 7.178, 14.446], [6.43, 6.566, 7.619], [1.022, 1.698, 12.993], [1.25, 0.537, 7.504], [0.655, 1.933, 5.383], [3.642, 8.702, 6.829], [6.142, 5.999, 9.14], [9.922, 5.684, 13.025], [4.828, 6.363, 10.094], [10.037, 1.358, 9.207], [2.496, 7.672, 11.75], [0.728, 7.141, 8.02], [2.271, 1.899, 9.526], [9.621, 7.134, 5.473], [8.644, 1.46, 8.358], [10.139, 5.967, 7.777], [3.02, 0.403, 5.711], [5.482, 4.994, 15.114], [8.022, 1.519, 12.268], [0.397, 4.357, 12.786], [6.96, 1.796, 13.47], [0.16, 9.161, 11.42], [10.397, 2.853, 13.063], [0.461, 9.756, 5.278], [9.278, 9.173, 12.287], [0.999, 1.764, 8.54], [5.512, 7.29, 11.312], [2.16, 6.698, 7.367], [0.932, 7.402, 9.588], [8.366, 5.527, 12.926], [4.944, 6.432, 6.904], [1.363, 0.512, 5.887], [7.602, 2.54, 8.968], [8.976, 0.258, 12.7], [7.773, 0.113, 8.132], [3.778, 1.247, 9.611], [8.379, 9.39, 5.961], [10.491, 0.604, 18.711], [7.14, 9.61, 7.018], [4.124, 10.233, 6.768], [3.674, 7.267, 7.54], [5.702, 10.018, 12.903], [10.28, 2.947, 6.368], [1.028, 7.735, 11.182], [7.683, 5.685, 16.939], [0.451, 1.058, 17.205], [6.515, 2.561, 10.165], [9.137, 2.638, 12.033], [0.056, 8.493, 7.424], [9.87, 8.713, 5.972], [2.833, 8.754, 14.704], [4.173, 9.463, 15.233], [4.079, 5.28, 10.932], [5.006, 2.301, 9.625], [-0.002, 6.743, 11.971], [9.653, 8.753, 13.844], [9.252, 5.818, 6.421], [8.962, 2.128, 6.906], [7.949, 8.727, 11.49], [5.662, 0.811, 13.891], [9.746, 4.379, 5.777], [3.961, 7.389, 9.135], [6.796, 8.162, 7.682], [7.65, 5.815, 6.826], [4.055, 0.388, 8.262], [0.745, 3.134, 7.684], [3.876, 0.332, 10.94], [5.165, 7.128, 22.119], [10.306, 5.994, 14.635], [5.438, 9.613, 16.813], [6.985, 8.066, 19.205], [5.164, 3.244, 23.592], [6.934, 0.886, 19.253], [3.414, 4.54, 23.222], [3.36, 1.083, 19.005], [1.665, 3.245, 23.594], [6.916, 9.791, 23.22], [10.415, 0.761, 21.834], [6.914, 3.29, 21.638], [9.163, 4.605, 19.323], [5.167, 8.496, 23.59], [5.164, 0.437, 23.644], [5.11, 1.619, 20.037], [3.412, 3.29, 21.637], [2.904, 6.581, 16.593], [3.415, 9.791, 23.22], [7.572, 0.558, 17.393], [6.912, 4.54, 23.222], [-0.028, 6.201, 18.945], [5.689, 9.726, 18.985], [0.983, 5.842, 17.044], [3.415, 0.762, 21.83], [8.561, 2.088, 20.051], [8.662, 7.127, 22.12], [10.418, 8.541, 21.633], [1.45, 7.349, 20.014], [3.468, 3.14, 18.172], [10.415, 9.788, 23.221], [1.788, 2.103, 20.009], [3.416, 6.013, 21.833], [8.27, 9.775, 19.644], [5.19, 4.597, 20.047], [1.664, 7.126, 22.118], [10.379, 2.653, 17.342], [1.825, 3.56, 15.471], [8.913, 7.317, 19.944], [8.665, 8.496, 23.591], [8.664, 0.437, 23.649], [10.41, 2.944, 19.487], [1.736, 8.324, 15.918], [6.818, 2.799, 18.243], [10.415, 3.288, 21.64], [0.055, 4.31, 15.858], [10.207, 9.323, 19.667], [3.287, 4.365, 19.659], [2.06, 1.141, 17.151], [5.166, 1.877, 22.119], [3.416, 8.54, 21.635], [1.664, 5.686, 23.645], [5.164, 5.686, 23.646], [7.035, 4.147, 19.626], [1.664, 1.877, 22.121], [8.666, 3.246, 23.594], [2.544, 9.825, 19.332], [6.629, 5.968, 15.749], [8.661, 5.686, 23.648], [6.913, 6.013, 21.832], [3.204, 6.077, 18.579], [6.918, 8.541, 21.634], [1.664, 8.495, 23.589], [6.917, 0.765, 21.832], [1.665, 0.436, 23.647], [3.412, 8.022, 19.416], [10.414, 4.54, 23.224], [0.037, 8.301, 18.061], [5.229, 7.379, 20.044], [4.582, 0.925, 17.357], [8.666, 1.878, 22.123], [10.412, 6.013, 21.834], [7.067, 1.121, 10.977], [0.29, 10.65, 14.041], [3.591, 2.558, 16.036], [9.028, 6.57, 17.128], [4.221, 1.538, 13.869], [7.626, 2.173, 16.123], [5.948, 9.353, 11.006], [6.955, 8.333, 17.248], [5.235, 5.339, 13.58], [3.69, 6.365, 12.632], [8.436, 4.278, 16.512], [6.957, 5.81, 18.394], [2.805, 0.757, 12.642], [10.309, 10.715, 15.979], [10.067, 8.067, 15.914], [6.25, 0.419, 15.341], [6.645, 5.262, 12.228], [1.155, 4.612, 19.521], [4.095, 5.098, 15.987], [9.725, 2.854, 14.586]]}, "run_times": ["melt and quench of 2 cells with the learned potential PET-MAD, 64 runs (164 atoms): 2,116 to 5,305 s each on 4 vCPUs (AMD EPYC, Intel Xeon).", "r²SCAN relaxation, 128 runs (164 atoms): 418 to 20,547 s each on 16 vCPUs (AMD EPYC, Intel Xeon).", "HSE06 single point, 4 runs (164 atoms): 503 to 865 s each on 16 vCPUs (AMD EPYC, Intel Xeon)."]}